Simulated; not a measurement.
{"formula": "Cu2SiS3", "space_group": "Cmc2_1", "property": "point defect", "of": {"defect": "S on Si's site"}, "method": {"name": "r²SCAN supercell at one k-point, searched from several starting structures in PBEsol, corrected for its size, and set against HSE06's band edges, with the energies of the states that are stable or nearly so from a larger supercell of 144 atoms", "program": "VASP 6.6.1, with our DFT code for the band edges and the permittivity, and pydefect 0.10.1 for the correction", "known_error": "This sort of defect wasn't checked systematically, but donors' levels deeper than 0.1 eV were 0.4 eV from measured ones on average, and anion vacancies' 0.6 eV; formation energies were 0.5 eV off for Schottky and Frenkel pairs, nearly all in halides, and a like calculation of neutral oxygen vacancies was 0.8 eV off; those tests had no larger supercell."}, "notes": ["Charges from +2 to −2 were calculated, in a supercell of 72 atoms whose images lie 10.9 Å apart. There, at one mean-value k-point, away from Γ, VASP relaxed 21 defect structures with PBEsol, and then, with r²SCAN, the best at each charge that the defect held. A relaxation stops, often at its first step in the second functional, once it is predicted to gain under 4 meV more in the first or 8 meV in the second, and that gain is counted. One that runs out of steps may have up to 50 meV left. The size correction (after Kumagai and Oba) uses a static permittivity of 9.0 to 10.6 by axis.", "Only the nearest neighbours are listed, so longer bonds may be left out.", "The remaining notes are on the crystal's structure and ground state.", "r²SCAN puts Cu's and Ag's filled d levels too high, so such a compound's gap is typically 0.6 to 1.1 eV too narrow, and can close."], "caution": "Some of these results are doubtful; see the notes after them.", "values": {"host_band_gap_eV": 2.39, "stable_charges": null, "transition_levels": [{"charges": "0/-1", "above_valence_band_eV": null, "below_conduction_band_eV": null}, {"charges": "-1/-2", "above_valence_band_eV": null, "below_conduction_band_eV": null}], "formation_energy_with_fermi_level_at_valence_band_top_eV": {"0": null, "-1": null, "-2": 6.42}, "formation_energy_with_fermi_level_in_mid_gap_eV": null, "growth_for_these_energies": {"favours_the_defect": "most", "chemical_potentials_from_elements_at_0_K_eV": {"S": -1.0, "Si": -0.28}, "in_equilibrium_with": ["the phases into which the crystal would decompose, in its place", "solid SiS₂ from the Materials Project", "solid Cu₅Si₂S₇ (structure by analogy)"]}, "unpaired_electrons": {"0": 0, "-1": 1, "-2": 0}}, "structure": {"cell": {"a": 10.912, "b": 6.351, "c": 6.043}, "sites": [["Cu", "8b", 0.1614, 0.1638, 0], ["Si", "4a", 0, 0.3309, 0.471], ["S", "4a", 0, 0.3448, 0.8429], ["S", "8b", 0.1616, 0.177, 0.375]], "relaxed_in": "r²SCAN", "starting_structure": "a calculated one from the Materials Project"}, "ground_state": {"method": "r²SCAN", "program": "our DFT code", "energy_above_hull_meV_per_atom": 8, "magnetic_order": "none"}, "notes_on_the_results": {"notes": ["Aligned by the mean electrostatic potential, HSE06's valence-band top lies 0.74 eV below r²SCAN's, and its conduction-band bottom 0.09 eV above r²SCAN's, whose gap is 1.55 eV with the supercell's settings. Unless it is said below, a deep level stays put while those edges move, so its depth changes by that edge's shift.", "With r²SCAN, VASP also relaxed the states that are stable or nearly so in a larger supercell, of 144 atoms whose images lie 14.0 Å apart, and corrected them likewise. That changed their energies by −0.02 eV at 0, −0.05 eV at −1 and −0.09 eV at −2. The results include those changes, while the structures, the relaxation that follows a capture and any other state's energy are the first cell's. Counting from the valence-band top, the first cell alone gave (0/−1) at 0.93 eV; (−1/−2) at 1.61 eV. Not all of that is settled.", "At a charge of 0, it has 2 S at 2.05 to 2.07 Å, where Si had 4 S at 2.10 to 2.25 Å (of which 2 S are now 2.68 to 2.75 Å away). At a charge of −1, with one unpaired electron and 53% of the atoms' spin on two S and two Cu, it has 2 S at 2.08 Å, where Si had 4 S at 2.10 to 2.25 Å (of which 2 S are now 2.66 to 3.12 Å away), and lies 1.0 Å off the site. At a charge of −2, it has 2 S at 2.11 Å, where Si had 4 S at 2.10 to 2.25 Å (of which 2 S are now 2.69 to 3.05 Å away), and lies 0.8 Å off the site.", "These energies put the crystal 8 meV per atom above its competing phases of other formulas, which is within the functional's error, so it is taken as level with them, which narrows the chemical potentials' range or fixes them.", "The following capture's numbers are only for information, and aren't settled, since the energy of one of its two charges isn't. At a charge of 0 the defect can capture an electron from the conduction-band bottom, which frees 1.49 eV. The atoms then move, by 6.3 amu^½ Å in mass-weighted distance, and give 0.22 eV to phonons, so the emission peaks at 1.28 eV. Of that relaxation, 0.02 eV is the correction for the cell's size, mostly for the ions' polarisation beyond it. The motion and its forces are only those within the cell. By the forces that set off that motion, the phonons' mean energy is 24 meV. That makes the band 0.17 eV wide at half its height in the cold, and 0.26 eV at 300 K. The classical barrier to capture and the Huang–Rhys factor are too sensitive to the small forces that were left on the initial structure to be given. Any error in HSE06's gap passes into these energies. Stiff modes rule the phonons' mean energy, and far softer ones the atoms' motion, so a Huang–Rhys factor made from that energy couldn't be trusted. In our tests in GaN, this method's emission peaks were 0.15 to 0.9 eV too low.", "This method gives each carrier all of its band edge's move from r²SCAN to HSE06, or none of it, though a carrier may really take a part. Carriers that several atoms near the defect share, or that spread widely only in the larger supercell, are given none, which may leave the calculated state too low at a charge of 0 and −1. So the energy at a charge of 0 or −1 turns on that, and isn't settled. That leaves the list of stable charges, the formation energy in mid-gap and the levels (0/−1) and (−1/−2) unsettled.", "These further numbers aren't settled. At a charge of −1 the search for a trapped hole found one that is bound by 1.21 eV, but only 24% of it lies on its leading atom. The distortion that traps the hole costs 0.17 eV, so that its light would peak at 1.01 eV.", "By a count of its electrons it could be a donor, but no run at a positive charge gave a state that is counted. r²SCAN's valence band lies above HSE06's, and may cover a donor level. So any level near that band may be wrong, and a positive charge may be stable.", "These numbers aren't settled, and are only for information. The charges that came out stable are 0, −1 and −2. With the Fermi level at the valence-band top, the formation energy came out at 3.95 eV at a charge of 0 and 4.84 eV at −1. Counted from the valence-band top, the runs put the level (0/−1) at 0.90 eV and the level (−1/−2) at 1.57 eV. In mid-gap the formation energy came out at 3.65 eV.", "Another form of this crystal is 2 meV per atom lower, so this one may be unstable to a distortion that this supercell can't hold."]}, "run_times": {"this_property": ["Our DFT code, r²SCAN single point (12 atoms, 48 k-points): 7 s on 4 vCPUs (AMD EPYC).", "Our DFT code, HSE06 single point with band energies (12 atoms, 60 k-points, bands at 7 k-points): 1.8 min on 16 vCPUs (AMD EPYC).", "Our DFT code, r²SCAN single point with band energies (12 atoms, 90 k-points, bands at 4 k-points): 15 s on 4 vCPUs (AMD EPYC).", "Our DFT code, r²SCAN DFPT Γ-point phonons, permittivity and Born charges with their ground state (12 atoms, 72 k-points, further k-points of its own for the field's response): 42 s on 16 vCPUs (AMD EPYC).", "pydefect, finite-size charge corrections, 28 runs: 2 to 5 s each on 4 vCPUs, summing to 75 s.", "Its runs, timed or not, include those on the perfect crystal, and any on an element, but not those behind its hull of competing phases."]}}